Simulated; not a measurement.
{"formula": "Al2Ge2O7", "space_group": "C2/c", "property": "point defect", "of": {"defect": "Ge on Al's site"}, "method": {"name": "HSE06 supercell at one k-point, with the atoms held where r²SCAN left them after a search in PBEsol, and corrected for its size", "program": "VASP 6.6.1, with our DFT code for the band gap and the permittivities, and pydefect 0.10.1 for the correction", "known_error": "This sort of defect wasn't checked systematically, but donors' levels deeper than 0.1 eV were 0.3 eV from measured ones on average, and anion vacancies' 0.5 eV."}, "notes": ["Charges from +1 to −1 were calculated, in a supercell of 88 atoms whose images lie 9.8 Å apart. There, at one mean-value k-point, away from Γ, VASP relaxed ten defect structures with PBEsol, and then, with r²SCAN, the best at each charge that the defect held. A relaxation stops, often at its first step in the second functional, once it is predicted to gain under 4 meV more in the first or 8 meV in the second, and that gain is counted. One that runs out of steps may have up to 50 meV left. The size correction (after Kumagai and Oba) uses a static permittivity of 6.1 to 9.1 by axis.", "Only the nearest neighbours are listed, so longer bonds may be left out.", "The remaining notes are on the crystal's structure and ground state.", "The gap in r²SCAN is typically 20 to 30% too narrow, by our tests."], "caution": "Some of these results are doubtful; see the notes after them.", "values": {"host_band_gap_eV": 5.62, "stable_charges": null, "transition_levels": [{"charges": "+1/-1", "above_valence_band_eV": null, "below_conduction_band_eV": null}]}, "structure": {"cell": {"a": 7.159, "b": 7.742, "c": 9.716, "beta": 110.5}, "sites": [["Al", "8f", 0.1706, 0.0769, 0.4788], ["Ge", "8f", 0.2406, 0.2518, 0.7945], ["O", "4e", 0, 0.6657, 0.25], ["O", "8f", 0.1008, 0.0831, 0.1026], ["O", "8f", 0.2111, 0.2723, 0.3714], ["O", "8f", 0.2135, 0.4314, 0.1016]], "relaxed_in": "r²SCAN", "starting_structure": "a measured one from the Crystallography Open Database"}, "ground_state": {"method": "r²SCAN", "program": "our DFT code", "energy_above_hull_meV_per_atom": 28, "magnetic_order": "none"}, "notes_on_the_results": {"notes": ["VASP then ran HSE06 on three of the defect's structures and on the perfect cell, with the atoms held. Those are the states that were stable in r²SCAN or might become so, and the hybrid hasn't tested any other charge. The valence-band top is the perfect cell's highest level, moved by r²SCAN's step from its k-point to the true top, and the gap of 5.6 eV is HSE06's by our DFT code.", "As the Fermi level rises through the gap, the defect's charge seems to go from +1 to −1. (+1/−1) isn't settled: at a charge of 0, the study in r²SCAN, with self-interaction taken out, traps its electron, and the hybrid binds it less than that study does, and by under 0.6 eV if at all, on a structure from that study. Whatever that state's energy, the charges +1 and −1 cross 4.42 eV above the valence-band top and 1.20 eV below the conduction-band bottom, so the donor level is at least that deep. The charge of −1 may not be stable at all, since the state at a charge of 0 may lie lower.", "Counting from the valence-band top, the study from r²SCAN's energies, in the same gap, has (+1/0) at 4.38 eV; (0/−1) unsettled at 4.44 eV. That study's energy at a charge of 0 isn't plain r²SCAN's, whose self-interaction tends to spread a carrier. The trapped electron's energy is taken from its orbital, as calculated in the same structure without that carrier. Not all of that study's levels are settled.", "At a charge of +1, it has 5 O at 1.75 to 1.91 Å, where Al had 5 O at 1.74 to 1.92 Å. At a charge of −1, it has 5 O at 2.04 to 2.30 Å, where Al had 5 O at 1.74 to 1.92 Å, and lies 0.5 Å off the site, and one O atom has moved 1.8 Å off its site.", "With self-interaction taken out, the study in r²SCAN traps an electron 1.24 eV from the conduction-band bottom, at a charge of 0. Methods can differ by half an eV or more on such a carrier, even on one structure.", "These further numbers aren't settled. A state at a charge of 0 isn't counted, since a carrier is bound less than in r²SCAN with its self-interaction taken out. If it is counted, then by HSE06's own states, at +1, 0 and −1, the metastable (+1/0) lies 0.58 eV below the conduction-band bottom.", "HSE06 often makes so wide a gap too narrow, by a few tenths of an eV or, in the widest, by over 2 eV, so levels may lie further from one edge or both than is given, and one just inside the true gap may be missed."]}, "run_times": {"this_property": ["Our DFT code, r²SCAN single point (22 atoms, 45 k-points): 7 s on 4 vCPUs (AMD EPYC 9R45).", "Our DFT code, HSE06 single point with band energies (22 atoms, 30 k-points, bands at 1 k-point): 48 s on 16 vCPUs (AMD EPYC).", "Our DFT code, r²SCAN single point with band energies (22 atoms, 75 k-points, bands at 4 k-points): 14 s on 4 vCPUs (AMD EPYC).", "Our DFT code, r²SCAN DFPT Γ-point phonons, permittivity and Born charges with their ground state (22 atoms, 45 k-points, further k-points of its own for the field's response): 35 s on 16 vCPUs (AMD EPYC).", "pydefect, finite-size charge corrections, 16 runs: 2 to 4 s each on 4 vCPUs, summing to 34 s.", "Its runs, timed or not, include those on the perfect crystal, and the semilocal search for the defect's structures."]}}